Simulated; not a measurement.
{"formula": "ZnS", "space_group": "F-43m", "property": "point defect", "of": {"defect": "Li on Zn's site"}, "method": {"name": "r²SCAN supercell at one k-point, searched from several starting structures in PBEsol, corrected for its size, and set against HSE06's band edges, with the energies of the states that are stable or nearly so from a larger supercell of 128 atoms", "program": "VASP 6.6.1, with our DFT code for the band edges and the permittivity, and pydefect 0.10.1 for the correction", "known_error": "Twenty-four acceptors' levels were 0.26 eV from measured ones on average, and mostly too deep, and localised holes were up to 0.8 eV too deep; formation energies were 0.5 eV off for Schottky and Frenkel pairs, nearly all in halides, and a like calculation of neutral oxygen vacancies was 0.8 eV off; those tests had no larger supercell, with which 21 acceptors' error fell from 0.22 to 0.16 eV."}, "notes": ["Charges from +1 to −1 were calculated, in a supercell of 54 atoms whose images lie 11.4 Å apart. There, at one mean-value k-point, away from Γ, VASP relaxed seven defect structures with PBEsol, and then, with r²SCAN, the best at each charge that the defect held. A relaxation stops, often at its first step in the second functional, once it is predicted to gain under 4 meV more in the first or 8 meV in the second, and that gain is counted. One that runs out of steps may have up to 50 meV left. The size correction (after Kumagai and Oba) uses a static permittivity of 8.5.", "The remaining notes are on the crystal's structure and ground state.", "The gap in r²SCAN is typically 20 to 30% too narrow, by our tests."], "caution": "Some of these results are doubtful; see the notes after them.", "structure": {"cell": {"a": 5.39}, "sites": [["Zn", "4a", 0, 0, 0], ["S", "4c", 0.25, 0.25, 0.25]], "relaxed_in": "r²SCAN", "starting_structure": "a measured one from the Crystallography Open Database"}, "values": {"host_band_gap_eV": 3.37, "stable_charges": [0, -1], "further_charges_may_be_stable": true, "transition_levels": [{"charges": "0/-1", "above_valence_band_eV": 0.26, "below_conduction_band_eV": 3.11}], "formation_energy_with_fermi_level_at_valence_band_top_eV": {"+1": 1.32, "0": 1.27, "-1": 1.54}, "formation_energy_with_fermi_level_in_mid_gap_eV": -0.15, "growth_for_these_energies": {"favours_the_defect": "most", "chemical_potentials_from_elements_at_0_K_eV": {"Li": -2.27, "Zn": -1.96}, "in_equilibrium_with": ["elemental S", "solid Li₂S from the Materials Project"]}, "unpaired_electrons": {"0": 1, "-1": 0}}, "measured": ["Measured on ZnS (phase not stated): defect level above the valence band 150 meV (for Li, acceptor)."], "ground_state": {"method": "r²SCAN", "program": "our DFT code", "energy_above_hull_meV_per_atom": 0, "magnetic_order": "none"}, "notes_on_the_results": {"notes": ["Aligned by the mean electrostatic potential, HSE06's valence-band top lies 0.46 eV below r²SCAN's, and its conduction-band bottom 0.20 eV above r²SCAN's, whose gap is 2.71 eV with the supercell's settings. Unless it is said below, a deep level stays put while those edges move, so its depth changes by that edge's shift.", "With r²SCAN, VASP also relaxed the states that are stable or nearly so in a larger supercell, of 128 atoms whose images lie 15.2 Å apart, and corrected them likewise. That changed their energies by −0.06 eV at +1, +0.10 eV at 0 with the hole trapped and −0.01 eV at −1. The results include those changes, while the structures, the relaxation that follows a capture and any other state's energy are the first cell's. Counting from the valence-band top, the first cell alone gave (0/−1) at 0.38 eV. A still larger cell might move (0/−1) by up to as much again, either way.", "At the level (0/−1) the hole is localised on a single S (one with 1 Li and 3 Zn neighbours), though it is at the point of spreading. Its energy is taken from the orbital that it empties, in the distorted cell with that orbital filled, since r²SCAN would spread it out, and moves with the valence-band top from r²SCAN to HSE06. It isn't known whether the defect can turn positive, since no starting structure put a second hole into the first one's distortion.", "At a charge of −1, it has 4 S at 2.35 Å, where Zn had 4 S at 2.33 Å. At a charge of 0 the defect has the localised hole. 43% of its orbital is on one S, with 16% in all on two more S nearby. The first S's 3 bonds to Zn, of 2.29 Å, lengthen by between 0.06 and 0.09 Å, and its bond to Li, of 2.35 Å, lengthens by 0.44 Å. The S moves 0.28 Å relative to those neighbours.", "At a charge of +1 it or the atoms near it can rearrange, but the best such structure that was found misses being stable by 0.05 eV where it comes nearest: it has 4 S at 2.26 to 2.40 Å, where Zn had 4 S at 2.33 Å, and lies 0.6 Å off the site, and 2 S atoms have moved 0.9 Å off their sites.", "The following capture's numbers are only for information, and aren't settled, since the carrier is loosely trapped, and in GaN such a one's emission came out 0.8 eV too low. At a charge of 0 the defect can capture an electron from the conduction-band bottom, which frees 3.11 eV. The atoms then move, by 2.6 amu^½ Å in mass-weighted distance, and give 0.62 eV to phonons, so the emission peaks at 2.49 eV. Of that relaxation, 0.15 eV is the correction for the cell's size, mostly for the ions' polarisation beyond it. The motion and its forces are only those within the cell. By the forces that set off that motion, the phonons' mean energy is 29 meV, and so the Huang–Rhys factor is 21. That makes the band 0.32 eV wide at half its height in the cold, and 0.44 eV at 300 K. The two states' parabolas cross 2.5 eV up, which is the classical barrier to capture without light. Any error in HSE06's gap passes into these energies.", "With the Fermi level less than 1.83 eV below the conduction-band bottom its energy is below zero, so it would form until it had pushed the Fermi level back.", "At a charge of 0 the hole is no deeper than so loose a carrier can come out too deep, so it may not be localised at all. In GaN, two holes that spread as far over their neighbours as this one still came out about 0.2 eV too deep in the larger supercell. Only the nearest neighbours are listed, so longer bonds may be left out. HSE06 often makes so wide a gap too narrow, by a few tenths of an eV or, in the widest, by over 2 eV, so levels may lie further from one edge or both than is given, and one just inside the true gap may be missed. The edges' error also passes into the formation energies of charged states, and of those with a shallow or localised carrier."]}, "run_times": {"this_property": ["Our DFT code, r²SCAN single point (2 atoms, 6×6×6 k-mesh): 4 s on 4 vCPUs (AMD EPYC).", "Our DFT code, HSE06 single point (2 atoms, 6×6×6 k-mesh): 4 s on 16 vCPUs (AMD EPYC).", "Our DFT code, r²SCAN single point with band energies (2 atoms, 432 k-points, bands at 4 k-points): 3 s on 4 vCPUs (AMD EPYC).", "Our DFT code, r²SCAN DFPT Γ-point phonons, permittivity and Born charges with their ground state (2 atoms, 7×7×7 k-mesh, 7×7×7 k-mesh for the density and further k-points of its own for the field's response): 7 s on 4 vCPUs (AMD EPYC).", "pydefect, finite-size charge corrections, 13 runs: 2 to 3 s each on 4 vCPUs, summing to 28 s.", "Its runs, timed or not, include those on the perfect crystal, and any on an element, but not those behind its hull of competing phases."]}}